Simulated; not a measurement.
{"formula": "MgSc2Se4", "space_group": "Fd-3m", "property": "point defect", "of": {"defect": "Li on Mg's site"}, "method": {"name": "HSE06 supercell at one k-point, with the atoms held where r²SCAN left them after a search in PBEsol, and corrected for its size", "program": "VASP 6.6.1, with our DFT code for the band gap and the permittivities, and pydefect 0.10.1 for the correction"}, "notes": ["Charges from +1 to −1 were calculated, in a supercell of 56 atoms whose images lie 11.2 Å apart. There, at one mean-value k-point, away from Γ, VASP relaxed nine defect structures with PBEsol, and then, with r²SCAN, the best at each charge that the defect held. A relaxation stops, often at its first step in the second functional, once it is predicted to gain under 4 meV more in the first or 8 meV in the second, and that gain is counted. One that runs out of steps may have up to 50 meV left. The size correction (after Kumagai and Oba) uses a static permittivity of 14.6.", "This Li has no valence electron left to give once the defect's charge is −1, so at +1 the further holes are on the host's atoms. Only the nearest neighbours are listed, so longer bonds may be left out.", "The remaining notes are on the crystal's structure and ground state.", "The gap in r²SCAN is typically 20 to 30% too narrow, by our tests."], "caution": "Some of these results are doubtful; see the notes after them.", "structure": {"origin_choice": 2, "cell": {"a": 11.176}, "sites": [["Mg", "8a", 0.125, 0.125, 0.125], ["Sc", "16d", 0.5, 0.5, 0.5], ["Se", "32e", 0.2575, 0.2575, 0.2575]], "relaxed_in": "r²SCAN", "starting_structure": "a calculated one from the Materials Project"}, "values": {"host_band_gap_eV": 2.03, "stable_charges": [1, -1], "further_charges_may_be_stable": true, "transition_levels": [{"charges": "+1/-1", "above_valence_band_eV": 0.1, "below_conduction_band_eV": 1.93}]}, "ground_state": {"method": "r²SCAN", "program": "our DFT code", "energy_above_hull_meV_per_atom": 0, "magnetic_order": "none"}, "notes_on_the_results": {"notes": ["VASP then ran HSE06 on three of the defect's structures and on the perfect cell, with the atoms held. Those are the states that were stable in r²SCAN or might become so, and the hybrid hasn't tested any other charge. The valence-band top is the perfect cell's highest level, moved by r²SCAN's step from its k-point to the true top, and the gap of 2.0 eV is HSE06's by our DFT code.", "As the Fermi level rises through the gap, the defect's charge goes from +1 to −1. (+1/−1) lies 0.10 eV above the valence-band top and 1.93 eV below the conduction-band bottom. It takes more than one electron at once, but there the charge 0 lies 0.05 eV higher by a hydrogen-like estimate, so near that a negative U isn't shown.", "Counting from the valence-band top, the study from r²SCAN's energies, in the same gap, has (0/−1) shallow, about 0.057 eV from the valence-band top by a hydrogen-like model.", "At a charge of −1, it has 4 Se at 2.54 to 2.58 Å, where Mg had 4 Se at 2.57 Å. At a charge of +1, it has 4 Se at 2.49 to 2.63 Å, where Mg had 4 Se at 2.57 Å, and 2 Se atoms have moved 0.8 Å off their sites, and two Se have formed a bond of 2.41 Å.", "In HSE06 some of the charge is in a band at a charge of 0, so that state is left out.", "These further numbers aren't settled. A state at a charge of 0 isn't counted, since some of the charge is in a band. If it is counted, then by HSE06's own states, at +1, 0 and −1, (+1/0) lies 0.08 eV above the valence-band top, and (0/−1) lies 0.12 eV above the valence-band top. The energy of so spread a hole depends on the cell. At its one k-point, the perfect crystal's highest filled level lies 0.13 eV below the valence-band top, and the hole gains up to 0.09 eV by exchange with itself.", "A charge of 0 came out stable in r²SCAN, and here its energy is only an estimate, so the level that skips it may be false.", "The level (+1/−1) lies so near the valence-band top that the charge +1 may not be stable.", "The remaining notes are on the crystal's structure and ground state.", "Learned potentials relaxed some other structures of this formula and put them higher, and DFT didn't calculate them, so one may still be lower."], "on_the_method": {"known_error": "Only two deep acceptors' levels were checked, which were 0.06 and 0.13 eV deeper than measured."}}, "run_times": {"this_property": ["Our DFT code, r²SCAN single point (14 atoms, 3×3×3 k-mesh): 5 s on 4 vCPUs (AMD EPYC 9R45).", "Our DFT code, HSE06 single point (14 atoms, 3×3×3 k-mesh): 29 s on 16 vCPUs (AMD EPYC).", "Our DFT code, r²SCAN single point with band energies (14 atoms, 4×4×4 k-mesh, bands at 4 k-points): 10 s on 4 vCPUs (AMD EPYC).", "Our DFT code, r²SCAN DFPT Γ-point phonons, permittivity and Born charges with their ground state (14 atoms, 4×4×4 k-mesh, further k-points of its own for the field's response): 1.8 min on 4 vCPUs (AMD EPYC 9R45).", "pydefect, finite-size charge corrections, 10 runs: 2 to 3 s each on 4 vCPUs (AMD EPYC), summing to 28 s.", "Its runs, timed or not, include those on the perfect crystal, and the semilocal search for the defect's structures."]}}